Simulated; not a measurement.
{"formula": "ScNiSi", "space_group": "Pnma", "property": "orbital make-up of the electronic states", "method": {"name": "r²SCAN, with Löwdin's projections of the states", "program": "our DFT code", "known_error": "In our tests on 61 crystals, our DFT code and VASP agreed within 0.05 eV on a centre and 1 point on a share nine times in ten, but another choice of orbitals often changes a share by 10 to 60% of itself, and typically moves a centre by 0.1 eV, or by 0.3 for an early metal's d and 0.7 for a metal's p."}, "notes": ["Our DFT code projects the states on free atoms' orbitals, made orthogonal by Löwdin's method, and our own script averages over energy, so counts and shares are approximate.", "A shell's centre is the mean energy of the middle 80% of its filled states, over all its element's atoms, and its marks are the means around their 10% and 90% points. Its count includes its share of the bonds, so a formally empty shell has one too.", "Energies are from the Fermi level, and states are counted down to −12 eV, or −17 for Sc 3d and Si 3p. A shell may have gaps between its marks, so its centre is a mean and needn't be a level. Weight in a distant band can pull a mark far out, and the centre too.", "Densities of states are of both spins, and are converged to about 5%, except beside narrow peaks and in dips. Those at the Fermi level are averaged over about 0.1 eV, so beside a steep edge they take in its tail.", "The rest of the states lies in shells that aren't named, such as most elements' outer s, or in no orbital, as between the atoms. Most metals' empty p shells aren't projected on, so their neighbours' counts and shares take in part of that weight.", "The d shell of Sc is wide enough to take in part of the neighbours' states, so its weight in the filled states and at the Fermi level can be too high."], "values": {"filled_shells": {"Sc 3d": {"electrons_per_atom": 1.9, "centre_eV": -2.32, "lower_mark_eV": -6.4, "upper_mark_eV": -0.4}, "Ni 3d": {"electrons_per_atom": 8.9, "centre_eV": -2.31, "lower_mark_eV": -3.6, "upper_mark_eV": -1.1}, "Si 3p": {"electrons_per_atom": 3.3, "centre_eV": -3.23, "lower_mark_eV": -5.3, "upper_mark_eV": -0.7}}, "states_at_the_fermi_level_per_eV_per_atom": 0.43, "mean_states_per_eV_per_atom_in_ranges_from_the_fermi_level": {"−1.5 to 0 eV": 0.71, "−0.3 to 0 eV": 0.51, "0 to 0.3 eV": 0.37, "0 to 1.5 eV": 0.52}, "shares_at_the_fermi_level_percent": {"Sc 3d": 38, "Ni 3d": 32, "Si 3p": 23, "the rest": 7}, "states_at_the_fermi_level_per_eV_per_atom_of_its_element": {"Sc 3d": 0.49, "Ni 3d": 0.41, "Si 3p": 0.3}}, "structure": {"cell": {"a": 6.413, "b": 3.987, "c": 6.909}, "sites": [["Sc", "4c", 0.0075, 0.25, 0.203], ["Ni", "4c", 0.3173, 0.25, 0.9211], ["Si", "4c", 0.199, 0.25, 0.5937]], "relaxed_in": "r²SCAN", "starting_structure": "a calculated one from the Materials Project"}, "ground_state": {"method": "r²SCAN", "program": "our DFT code", "energy_above_hull_meV_per_atom": 0, "magnetic_order": "none"}, "notes_on_the_results": {"notes": ["Within 1.5 eV of the Fermi level the density of states, per eV and atom and averaged over about 0.1 eV, is highest (1.00) at −1.30 eV. It stays above half of that from −2.63 to −0.12 eV. Within 1.5 eV of the Fermi level it is lowest (0.34) at +0.30 eV."]}, "run_times": {"this_property": ["Our DFT code, r²SCAN single point with density of states (12 atoms, 270 k-points, 1,700-point k-mesh for the density of states): 17 s on 16 vCPUs (AMD EPYC)."]}}